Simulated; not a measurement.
{"formula": "Ca7Bi3N2", "space_group": "Cmmm", "property": "plasma frequency and Fermi velocity", "method": {"name": "r²SCAN+rVV10", "program": "The DFT code and BoltzTraP2 26.3.1", "known_error": "In our tests on 28 metals, its plasma frequencies missed the measured ones by 13% in the median and were mostly too high, most of all in the magnets Fe and FeSn, at 1.7 and 2.6 times the measured."}, "notes": ["BoltzTraP2 interpolated the bands from 135 irreducible k-points. The sums over the Fermi surface are at 300 K, without spin–orbit coupling. The plasma frequency is Drude's, unscreened. All electrons are taken to have one mean free path λ, which isn't calculated. Correlations that make electrons heavier are left out."], "caution": "The crystal's structure or ground state is in some doubt; see the notes after the results.", "structure": {"cell": {"a": 4.89, "b": 25.258, "c": 4.792}, "sites": [["Ca", "2a", 0, 0, 0], ["Ca", "4i", 0, 0.1924, 0], ["Ca", "4i", 0, 0.4031, 0], ["Ca", "4j", 0, 0.0963, 0.5], ["Bi", "2c", 0.5, 0, 0.5], ["Bi", "4j", 0, 0.3114, 0.5], ["N", "4i", 0, 0.0971, 0]], "relaxed_in": "r²SCAN+rVV10", "starting_structure": "a calculated one from the Alexandria database"}, "values": {"plasma_frequency_eV": 1.9, "rms_fermi_velocity_1e5_m_per_s": 3.1, "resistivity_times_mean_free_path_1e-16_ohm_m2": 45.7, "lowest_plasma_frequency_eV": 1.3, "highest_plasma_frequency_eV": 2.3, "resistivity_times_mean_free_path_along_best_axis_1e-16_ohm_m2": 30.4, "resistivity_times_mean_free_path_along_worst_axis_1e-16_ohm_m2": 112}, "ground_state": {"method": "r²SCAN+rVV10", "program": "dft", "energy_above_hull_meV_per_atom": 65, "magnetic_order": "none"}, "notes_on_the_results": {"notes": ["The plasma frequency is 2.30 eV along b, 1.97 along a and 1.30 along c, with a root mean square of 1.90. On their own k-mesh, these sums have 0.35 states per eV and atom at the Fermi level.", "The resistivity times λ is 30.4 × 10⁻¹⁶ Ω m² along b, 42.1 along a and 112 along c, with a harmonic mean of 45.7.", "The remaining notes are on the crystal's structure and ground state.", "Another structure of this formula, one from Alexandria in space group I4/mmm, lies 35 meV per atom below the crystal."]}, "run_times": {"this_property": ["r²SCAN+rVV10 single point with band energies, 3 runs (12 atoms, 144 k-points): from 16 s (bands at 60 k-points) to 44 s (bands at 320 k-points) on 16 vCPUs (Intel Xeon), summing to 78 s.", "BoltzTraP2, band interpolation and Boltzmann transport, 2 runs (12 atoms): 3 s (4 bands, 60 irreducible k-points) and 3 s (5 bands, 135 irreducible k-points) on 4 vCPUs (AMD EPYC).", "Together these used 21 vCPU-minutes."]}}